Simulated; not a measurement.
{"formula": "Ca2AuAs2", "space_group": "C2/m", "property": "optical response and colour of a metal", "method": {"name": "r²SCAN", "program": "dft", "known_error": "In our tests on 21 metals, its reflectance near 633 nm missed the measured one by 4 percentage points in the median, but by 19 to 28 in copper, TiN and AuAl₂, and in an earlier test by 38 in VN."}, "notes": ["The spectrum is that of independent particles, without local fields or spin–orbit coupling. The free electrons' damping isn't calculated, but taken as 0.1 eV. The transitions between bands are smeared by 0.1 eV, and their lifetimes, which would smooth peaks and dips, are left out.", "A reflectance is a flat surface's at normal incidence, and the colour is that of its mirror reflection in daylight. They and ε are means over polarisations. The film is free-standing and has that mean ε, and the sunlight is AM1.5G. The sphere is far smaller than the wavelength, and a value for a range is a mean over photon energy. The dip is the lowest clear local minimum from 390 to 750 nm, and its place is only rough.", "r²SCAN puts the filled d bands of Au too high, so any transitions from them begin too low, in a true metal by some tenths of an eV."], "caution": "Some of these results are doubtful; see the notes after them.", "structure": {"cell": {"a": 11.257, "b": 4.309, "c": 10.664, "beta": 113.82}, "sites": [["Ca", "4i", 0.0841, 0, 0.4038], ["Ca", "4i", 0.304, 0, 0.8409], ["Au", "4i", 0.4231, 0, 0.1867], ["As", "4i", 0.0654, 0, 0.931], ["As", "4i", 0.3293, 0, 0.3693]], "relaxed_in": "r²SCAN", "starting_structure": "a calculated one from the Alexandria database"}, "values": {"unscreened_plasma_energy_of_free_electrons_eV": null, "polarisation_of_plasmon_and_onset": "none, as they are those of the mean ε", "lowest_plasmon_eV": null, "interband_onset_eV": null, "reflectance_percent": {"450 nm": 43, "550 nm": 38, "633 nm": 42, "650 nm": 43}, "permittivity_at_633_nm": {"ε1": 10, "ε2": 14}, "dip_in_reflectance": {"wavelength_nm": 560, "reflectance_percent": 37}, "interband_ε2": {"0.5 eV": 4.2, "0.75 eV": 3.0, "1 eV": 2.8, "1.25 eV": 6.7, "1.5 eV": 11, "2 eV": 13, "3 eV": 13, "5 eV": 6.7}, "colour_CIELAB": {"L*": 69, "a*": 3, "b*": -4, "C*": 5}, "sunlight_absorbed_by_an_opaque_piece_percent": 60, "daylight_through_a_10_nm_film_percent": 32, "width_of_hyperbolic_range_eV": 0.0, "absorption_of_a_small_sphere_in_water_um2_per_um3": {"400 to 700 nm": 11, "700 to 1350 nm": 2.5}, "mean_interband_ε2_from_800_to_2500_nm": 5.3}, "ground_state": {"method": "r²SCAN", "program": "dft", "energy_above_hull_meV_per_atom": 96, "magnetic_order": "none"}, "notes_on_the_results": {"notes": ["In this method it is a semimetal, whose few free carriers depend on how the Fermi level is smeared. Their plasma energy comes out about 1.3 eV (1.7 along b, 1.4 at 19° from c and 0.5 at 43° from a), which is too rough to count as a value, and the plasmon gets none either.", "Up to 8 eV, the mean ε₂ of the transitions between bands has local peaks of 14 at 1.9 eV and 15 at 2.8 eV. It is already over 1 at 0.3 eV, the lowest energy that is looked at, so no onset is given.", "At 633 nm, depending on the polarisation, the reflectance runs from 38 to 46%, a contrast of 8 points.", "The absorption of a small sphere of it in water has no strong, clear peak between 0.5 and 5 eV, but rises to 60 μm² per μm³ by 5 eV. The sphere's plasmon needs ε₁ near −3.5 and a small ε₂.", "From 3.00 eV to 6.24 eV, ε₁ is negative for one polarisation and positive for another, and that is the widest of several such stretches. But to count as hyperbolic it has to be larger in size than ε₂ in both, and no such range is 0.05 eV wide. Within that stretch it comes nearest at 4.00 eV, where ε is −4.8 + 8.4i at 30° from c and 3.9 + 6.9i at 54° from a."]}, "run_times": {"this_property": ["r²SCAN single point with independent-particle optics (10 atoms, 288 k-points, 144-point k-mesh for the optics, 157 bands, k·p interpolation between the k-points): 57 s on 16 vCPUs (AMD EPYC)."]}}